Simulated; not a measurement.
{"formula": "LiMnScCl6", "space_group": "P-31c", "property": "refractive index and optical absorption", "method": {"name": "r²SCAN+U by independent particles, moved to HSE06's gap, without excitons, local fields, phonons or spin–orbit coupling", "program": "dft", "known_error": "We have no test on magnets, and in our tests on 54 other crystals with direct gaps over 1.2 eV, it missed the refractive index measured below the gap by 3% on average."}, "notes": ["In a magnet one shift for all transitions is crude, and those within an ion's own shell, which colour many such crystals, are missing.", "The onsets share the error of HSE06's gap. We have no test on such salts of divalent manganese, and in our tests on ten ionic halides without moments, to which it gave 4 to 6 eV, HSE06 was 1.1 to 2.6 eV narrower than the measured band gap.", "Coordinates of k are in the reciprocal axes of the conventional cell.", "The remaining notes are on the crystal's structure and ground state.", "In our tests on five chlorides and bromides, the gap in r²SCAN with a U was up to 1.5 eV too narrow.", "r²SCAN+U can choose the wrong magnetic order, or give one to a crystal that really has none."], "structure": {"cell": {"a": 6.285, "c": 11.455}, "sites": [["Li", "2c", "1/3", "2/3", 0.25], ["Mn", "2b", 0, 0, 0], ["Sc", "2d", "2/3", "1/3", 0.25], ["Cl", "12i", 0.0062, 0.3407, 0.6263]], "relaxed_in": "r²SCAN+U (U = 1.7 eV on Mn)", "starting_structure": "a calculated one from the Alexandria database"}, "values": {"refractive_index_at_long_wavelengths": 1.85, "electronic_permittivity": 3.43, "refractive_index_at_589_nm": 1.89, "birefringence_at_long_wavelengths": 0.001, "birefringence_at_589_nm": 0.001, "abbe_number": 30, "onset_of_direct_absorption_at_1_per_μm_eV": 4.89, "onset_above_band_gap_eV": 0.06, "onset_of_direct_absorption_at_10_per_μm_eV": 5.02, "direct_absorption_at_589_nm_per_μm": 0, "efficiency_of_an_ideal_solar_cell_0.5_μm_thick_by_direct_absorption_percent": 0.0}, "ground_state": {"method": "r²SCAN+U", "program": "dft", "energy_above_hull_meV_per_atom": 30, "magnetic_order": "antiferromagnetic"}, "notes_on_the_results": {"notes": ["Every transition is moved up by 1.05 eV, which makes the least direct gap 4.88 eV, as in HSE06. The band gap in HSE06 is 4.82 eV, and without phonons nothing is absorbed between the two.", "The transition across r²SCAN+U's least direct gap, at a point near k = (0.39, 0.21, 0.47), is weak: its Kane energy 2|p|²/m is 0.02 eV, as a mean over polarisations (0.03 across c and 0.01 along c). The first transition at that point whose mean Kane energy is 1 eV or more lies 1.24 eV higher.", "The polarisations' onsets lie close together: their spread, from where one reaches 1 per μm to where all do, is 0.01 eV.", "Up to 12 eV, the mean ε₂, smoothed by 0.1 eV, has peaks of 2.7 at 5.4 eV, 3.2 at 6.5 eV, 3.1 at 7.9 eV and 2.5 at 9.0 eV."]}, "run_times": {"this_property": ["HSE06 single point with band energies (18 atoms, 18 k-points, bands at 4 k-points, spin-polarised): 99 s on 16 vCPUs (Intel Xeon).", "r²SCAN+U single point with independent-particle optics (18 atoms, 144 k-points, 165 bands, k·p interpolation between the k-points, spin-polarised): 89 s on 16 vCPUs (Intel Xeon).", "r²SCAN+U single point with independent-particle optics (18 atoms, 144 k-points, 1 k-point for the optics, 59 empty bands, spin-polarised): 44 s on 16 vCPUs (Intel Xeon).", "Together these used 62 vCPU-minutes."]}}